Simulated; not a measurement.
{"film": "amorphous In–Ga–Zn oxide (In:Ga:Zn = 5:1:3)", "defect": "one H in an oxygen vacancy", "method": "Plane-wave PAW DFT in VASP 6.6.1, with the potentials In_d, Ga_d_GW, Zn, O and H, at 450 eV, in a periodic amorphous cell of about 72 metal atoms, made self-consistent at the one k-point (¼, ¼, ¼). Each run begins with a rough one in PBEsol, which in a charged cell gives a BRMIX warning, as it starts from neutral atoms. Every run is a single point at a structure that r²SCAN relaxed in our DFT code, in a cell that a learned potential had quenched. A defect's structure is a minimum from a search about one site. It needn't be the lowest there, nor its charge the stable one. The cell has one defect for about 100 O, and a uniform background cancels any charge. Its O are matched to the perfect film's by the least movement, which also names any vacant site, and a distance from the defect is from the nearest of that site and its H. r²SCAN and LAK are meta-GGAs, and HSE06 is a screened hybrid. A quadrupole coupling, as NMR sees it, is C_Q = eQV_zz/h, where V_zz is the largest principal value in size of the electric field gradient at the nucleus, with the atoms at rest and no spin. η is that tensor's asymmetry, from 0 to 1, and near 1 the sign of C_Q means little. Q is 2.85783 for ²H, −25.58 for ¹⁷O, 772 for ¹¹⁵In, 107 for ⁷¹Ga and 122 for ⁶⁷Zn, in mb (Pyykkö, Mol. Phys. 116, 1328, 2018), the last good to 8%. The cores are frozen, so their polarisation is left out. The atoms described are any H, any hydroxyl's O, the nearest metal to any H on metal and, where electrons are trapped, the nearby metal or pair of metals whose spheres gain most s electrons in r²SCAN. Beside an H, those must also match the metals that hold the electrons in our DFT code. If that leaves no O or no metal, the most changed one is added, which is that within 4 Å whose 1s level the defect moves most, up or down. In, Ga and Zn count as bonded to O within 2.65, 2.35 and 2.5 Å, and to H within 2.45, 2.2 and 2.25, and H to O within 1.3.", "film's_making": "The film is modelled by 6 cubic, periodic and stoichiometric cells of 168 atoms, with no surface and no hydrogen of their own. A learned potential cooled each from a melt, at 10 K/ps from 1,900 to 700 K, at no pressure. 2 more of this film's cells were dropped for beginning to crystallise. r²SCAN relaxed the cells to zero pressure, though a cube keeps a shear stress of about 1 GPa, and aged them: it put a vacancy (neutral, and +2) or a proton at each O, or a hydride beside each metal atom, relaxed, undid that and relaxed again, and kept any form that was over 0.04 eV lower with no O–O or metal–metal bond. A wider search can still find lower ones. A sputtered or ALD film isn't made so, and its structure may differ.", "known_errors": "Against PySCF's r²SCAN with all electrons in 11 small molecules, the gradients at In, Ga and Zn were on average 10 to 12% too small with the usual potentials, and 2 to 4% with semicore ones, which free the next s and p shells. With either they were about 4% too small at O, and 3% too large at H. In four cells of amorphous InGaZnO₄, semicore potentials raised In's by 10%, Ga's by 9% and Zn's by 4%. No value here is corrected for that. In five defects' cells with the usual potentials, a cutoff of 600 eV or four k-points moved an element's in r²SCAN by under 1% on average. No larger cell was tried, and no second code has repeated a film.", "lab_check": "Against seven measured couplings of Zn, Ga and O in crystalline oxides and hydroxides, r²SCAN's median miss was 20%, which misses our bar of 15%, LAK's 20% and HSE06's 18%. r²SCAN's were 20 to 26% too small at three Ga, 43% at the one Zn, and up to 17% too large at three O. With semicore potentials, which we tried afterwards, its median miss was 18%. We found none at In or H, or in a film.", "series": "Quadrupole couplings: single H atoms in oxygen vacancies in amorphous In–Ga–Zn oxide (In:Ga:Zn = 5:1:3)", "cell": {"name": "cell 4, site 101, from a later search", "atoms_with_no_defect": "In40 Ga8 Zn24 O96", "side_Å": 13.02, "film's_density_g/cm³": 6.31}, "charge": "−1", "hydrogen_is": "H on metal", "metals_about_the_vacant_site_in_the_perfect_film": "In2GaZn", "atoms_within_4_Å_of_the_defect_or_described_below,_by_their_numbers_in_this_cell,_xyz_in_Å": "the vacant site: 1.17 -1.98 0.57; H 167: 0.00 0.00 0.00; In 29: -0.32 -1.67 0.37; In 13: 1.36 -3.71 1.14; Zn 69: -0.37 0.43 -1.90; In 21: 1.06 1.92 0.82; O 141: -0.72 1.40 1.86; O 162: -2.13 0.50 -1.13; O 146: 0.50 2.11 -1.27; O 151: 0.45 -1.39 -2.06; O 85: 2.18 0.26 1.30; Zn 62: 2.21 -0.99 2.72; O 145: 2.49 -2.90 2.95; Ga 45: 2.20 -1.77 -2.12; O 95: -1.67 -1.50 2.05; O 77: 2.38 -3.57 -1.82; O 132: -0.15 -4.07 2.65; Zn 59: -0.87 -0.03 3.17; O 136: -1.87 -2.62 -0.82; O 155: 3.59 -4.42 0.85; O 94: 3.54 -0.66 -1.58; O 123: 0.89 -5.45 0.08; Ga 46: -2.29 2.35 1.71; Zn 56: -0.80 -2.84 -2.45; In 26: 3.98 0.41 0.18; O 120: 4.73 -1.14 1.45; O 116: 0.73 -0.63 4.09; In 18: -3.29 -1.09 -1.69; In 23: 4.52 -3.12 2.25; O 113: 3.12 2.37 -0.22; Zn 60: 2.35 2.41 -2.02", "about_this_form": ["A wider search in r²SCAN has since found a lower form at this site and charge.", "In r²SCAN this form's highest filled level lies over the conduction edge or within 0.3 eV of it, so in a larger cell the band may take its electrons.", "Its H is bonded as at charge +1, and metals nearby trap the two further electrons. Except in Ga-rich films with no In, such forms nearly always lie over their site's form at +1 in HSE06, even with the Fermi level at the conduction edge."], "nuclei": [{"nucleus": "²H of atom 167", "is": "an H on metal", "neighbours_(and_how_many_O_each_metal_has)": "In at 1.74 Å (3 O), Zn at 1.98 Å (4 O), In at 2.34 Å (5 O); nearest O at 2.44 and 2.46 Å", "C_Q_MHz": {"r²SCAN": 0.062, "LAK": 0.065, "HSE06": 0.063}, "η": {"r²SCAN": 0.45, "LAK": 0.46, "HSE06": 0.47}}, {"nucleus": "¹⁷O of atom 141", "is": "the most changed O within 4 Å", "neighbours_(and_how_many_O_each_metal_has)": "Ga at 1.84 Å (4 O), Zn at 1.94 Å (4 O), In at 2.13 Å (5 O)", "from_the_defect_Å": 2.44, "in_the_perfect_film": "Ga at 1.90 Å (4 O), Zn at 2.06 Å (4 O), In at 2.26 Å (5 O), In at 2.35 Å (6 O)", "moved_from_there_Å": 0.6, "in_the_perfect_film_in_r²SCAN": {"C_Q_MHz": 2.63, "η": 0.48}, "C_Q_MHz": {"r²SCAN": 6.35, "LAK": 6.01, "HSE06": 6.52}, "η": {"r²SCAN": 0.14, "LAK": 0.13, "HSE06": 0.16}}, {"nucleus": "¹¹⁵In of atom 29", "is": "a metal with a share of the trapped electrons", "neighbours": "O at 2.16, 2.17 and 2.57 Å; H at 1.74 Å; nearest metal In at 2.76 Å", "from_the_defect_Å": 1.53, "in_the_perfect_film": "O at 2.09, 2.18, 2.19, 2.23, 2.31 and 2.35 Å; nearest metal Zn at 2.99 Å", "moved_from_there_Å": 0.78, "s_electrons_gained_in_r²SCAN": 0.18, "in_the_perfect_film_in_r²SCAN": {"C_Q_MHz": -125, "η": 0.68}, "C_Q_MHz": {"r²SCAN": -384, "LAK": -387, "HSE06": -400}, "η": {"r²SCAN": 0.6, "LAK": 0.62, "HSE06": 0.6}}, {"nucleus": "¹¹⁵In of atom 13", "is": "a metal with a share of the trapped electrons", "neighbours": "O at 2.09, 2.17, 2.28 and 2.35 Å; nearest metal In at 2.76 Å", "from_the_defect_Å": 1.84, "in_the_perfect_film": "O at 2.03, 2.09, 2.10, 2.16 and 2.27 Å; nearest metal Zn at 3.21 Å", "moved_from_there_Å": 0.3, "s_electrons_gained_in_r²SCAN": 0.12, "in_the_perfect_film_in_r²SCAN": {"C_Q_MHz": -211, "η": 0.75}, "C_Q_MHz": {"r²SCAN": -190, "LAK": -200, "HSE06": -203}, "η": {"r²SCAN": 0.51, "LAK": 0.52, "HSE06": 0.52}}], "other_atoms_within_4_Å": {"columns": "the atom (and its neighbours), its distance from the defect in Å, C_Q in MHz in the perfect film in r²SCAN, the same here in r²SCAN, LAK and HSE06, and η here in r²SCAN", "rows": ["Zn 69 (4 O and 1 H, was 4 O) 1.98 16.7 10.7 10.7 10.9 0.94", "In 21 (5 O and 1 H, was 5 O) 2.34 -165 128 127 136 0.93", "O 162 (InZn2, was In2Zn2) 2.46 2.93 3.36 3.14 3.52 0.42", "O 146 (In2Zn2) 2.51 -1.80 1.93 1.93 2.02 0.30", "O 151 (InGaZn2) 2.53 2.61 3.77 3.60 3.88 0.60", "O 85 (In2Zn) 2.55 4.42 5.05 4.70 5.31 0.41", "Zn 62 (4 O, was 5 O) 2.59 -26.0 -24.6 -25.0 -25.8 0.72", "O 145 (In3Zn) 2.87 -1.67 -2.30 -2.21 -2.30 0.60", "Ga 45 (4 O) 2.89 -16.2 19.9 20.0 20.9 0.79", "O 95 (In3Zn) 3.04 1.38 -1.52 -1.37 -1.63 0.80", "O 77 (InGa2) 3.12 6.49 5.20 4.94 5.36 0.26", "O 132 (In3) 3.23 4.86 4.99 4.55 5.30 0.27", "Zn 59 (4 O) 3.28 17.5 10.5 10.8 10.9 0.94", "O 136 (In2Zn2) 3.32 -1.93 -2.30 -2.13 -2.41 0.70", "O 155 (In4) 3.45 -1.04 -1.13 -1.04 -1.21 0.11", "O 94 (In2Ga) 3.46 5.49 5.52 5.19 5.76 0.60", "O 123 (In3) 3.51 5.86 5.60 5.15 5.87 0.52", "Ga 46 (4 O) 3.70 -8.3 -8.7 -8.6 -8.8 0.39", "Zn 56 (4 O) 3.71 13.1 -12.7 -12.8 -13.1 0.28", "In 26 (6 O) 3.71 151 130 128 134 0.21", "O 120 (In4) 3.77 2.44 -2.31 -2.13 -2.48 0.92", "O 116 (In2Zn2) 3.79 -2.37 -2.36 -2.23 -2.54 0.76", "In 18 (6 O) 3.86 260 -322 -320 -341 0.67", "In 23 (6 O) 3.92 115 115 113 122 0.69", "O 113 (In3Zn) 3.92 2.32 -1.77 -1.73 -1.82 0.85", "Zn 60 (4 O) 3.93 17.8 -18.4 -18.6 -19.0 0.79"]}, "run_times": ["r²SCAN ground state, with core levels and field gradients, in VASP, 2 runs (168 atoms): 646 to 664 s each on 16 vCPUs (AMD EPYC, Intel Xeon).", "LAK ground state, with core levels and field gradients, in VASP (168 atoms): 1,127 s on 16 vCPUs (AMD EPYC).", "HSE06 ground state, with core levels and field gradients, in VASP (168 atoms): 3,627 s on 16 vCPUs (AMD EPYC)."]}